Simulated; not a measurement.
{"formula": "ScZrZn3", "space_group": "Cmcm", "property": "orbital make-up of the electronic states", "method": {"name": "r²SCAN, with Löwdin's projections of the states", "program": "our DFT code", "known_error": "In our tests on 61 crystals, our DFT code and VASP agreed within 0.05 eV on a centre and 1 point on a share nine times in ten, but another choice of orbitals often changes a share by 10 to 60% of itself, and typically moves a centre by 0.1 eV, or by 0.3 for an early metal's d and 0.7 for a metal's p."}, "notes": ["Our DFT code projects the states on free atoms' orbitals, made orthogonal by Löwdin's method, and our own script averages over energy, so counts and shares are approximate.", "A shell's centre is the mean energy of the middle 80% of its filled states, over all its element's atoms, and its marks are the means around their 10% and 90% points. Its count includes its share of the bonds, so a formally empty shell has one too.", "In our tests against measurement (in arXiv:1505.05245 and arXiv:2007.11150), r²SCAN put the d states of Zn and Cd 1.6 to 3.2 eV too high.", "Energies are from the Fermi level, and states are counted down to −17 eV. A shell may have gaps between its marks, so its centre is a mean and needn't be a level. Weight in a distant band can pull a mark far out, and the centre too.", "Densities of states are of both spins, and are converged to about 5%, except beside narrow peaks and in dips. Those at the Fermi level are averaged over about 0.1 eV, so beside a steep edge they take in its tail.", "The rest of the states lies in shells that aren't named, such as most elements' outer s, or in no orbital, as between the atoms. Most metals' empty p shells aren't projected on, so their neighbours' counts and shares take in part of that weight.", "The d shell of Sc is wide enough to take in part of the neighbours' states, so its weight in the filled states and at the Fermi level can be too high."], "caution": "The crystal's structure or ground state is in some doubt; see the notes after the results.", "structure": {"cell": {"a": 3.263, "b": 25.576, "c": 4.268}, "sites": [["Sc", "4c", 0, 0.2109, 0.25], ["Zr", "4c", 0, 0.9273, 0.25], ["Zn", "4c", 0, 0.3269, 0.25], ["Zn", "4c", 0, 0.5236, 0.25], ["Zn", "4c", 0, 0.6196, 0.25]], "relaxed_in": "r²SCAN", "starting_structure": "a calculated one from the Alexandria database"}, "values": {"filled_shells": {"Sc 3d": {"electrons_per_atom": 2.1, "centre_eV": -1.33, "lower_mark_eV": -4.4, "upper_mark_eV": -0.2}, "Zr 4d": {"electrons_per_atom": 3.6, "centre_eV": -1.62, "lower_mark_eV": -5.4, "upper_mark_eV": -0.2}, "Zn 3d": {"electrons_per_atom": 9.9, "centre_eV": -7.2, "lower_mark_eV": -7.6, "upper_mark_eV": -6.7}}, "states_at_the_fermi_level_per_eV_per_atom": 0.74, "mean_states_per_eV_per_atom_in_ranges_from_the_fermi_level": {"−1.5 to 0 eV": 0.73, "−0.3 to 0 eV": 0.77, "0 to 0.3 eV": 0.62, "0 to 1.5 eV": 0.56}, "shares_at_the_fermi_level_percent": {"Zr 4d": 43, "Sc 3d": 33, "Zn 3d": 2, "the rest": 22}, "states_at_the_fermi_level_per_eV_per_atom_of_its_element": {"Sc 3d": 1.23, "Zr 4d": 1.59, "Zn 3d": 0.021}}, "ground_state": {"method": "r²SCAN", "program": "our DFT code", "energy_above_hull_meV_per_atom": 50, "magnetic_order": "antiferromagnetic", "kind_of_order_is_decided_in_this_method": false}, "notes_on_the_results": {"notes": ["Within 1.5 eV of the Fermi level the density of states, per eV and atom and averaged over about 0.1 eV, is highest (0.95) at −0.40 eV. It stays above half of that from −1.63 to +1.03 eV, which reaches beyond those 1.5 eV. Within 1.5 eV of the Fermi level it is lowest (0.43) at +1.45 eV.", "The remaining notes are on the crystal's structure and ground state.", "The magnetic order is undecided, since the lowest states are too close to rank with confidence. DFT often gives a metal weak moments that the real one lacks, so this one's may not be real."]}, "run_times": {"this_property": ["Our DFT code, r²SCAN single point with density of states, 2 runs (20 atoms, 264 k-points, 900-point k-mesh for the density of states, spin-polarised): 1.7 to 2.8 min each on 16 vCPUs (AMD EPYC)."]}}